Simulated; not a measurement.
{"formula": "NaLa(SO4)2", "space_group": "P-1", "property": "Bader charges", "method": {"name": "r²SCAN, with Bader's analysis of the density", "program": "our DFT code", "known_error": "In our tests on over 100 crystals, our DFT code's and VASP's mean charges of an element differed by 0.01 e in the median, and by about 0.3 e at most, in perchlorates, where our DFT code's match a calculation with all the electrons."}, "notes": ["A Bader charge is not an oxidation state: in a salt it's usually smaller, and in an alloy it also counts how the atoms share the space.", "Our own script averages the atoms' charges, and gives any maximum of the density on a bond between two like atoms of a non-metal or metalloid to those atoms.", "The remaining notes are on the crystal's structure and ground state.", "The gap in r²SCAN is typically 20 to 30% too narrow, by our tests."], "caution": "The crystal's structure or ground state is in some doubt; see the notes after the results.", "structure": {"cell": {"a": 6.449, "b": 6.757, "c": 7.083, "alpha": 87.47, "beta": 88.37, "gamma": 77.68}, "sites": [["Na", "2i", 0.0812, 0.211, 0.1514], ["La", "2i", 0.3787, 0.2719, 0.6769], ["S", "2i", 0.1219, 0.7018, 0.3382], ["S", "2i", 0.3953, 0.8003, 0.8241], ["O", "2i", 0.013, 0.6224, 0.186], ["O", "2i", 0.0389, 0.2374, 0.5106], ["O", "2i", 0.2208, 0.8699, 0.2703], ["O", "2i", 0.2291, 0.9786, 0.8718], ["O", "2i", 0.3037, 0.542, 0.4087], ["O", "2i", 0.2965, 0.6273, 0.7967], ["O", "2i", 0.4398, 0.2515, 0.0313], ["O", "2i", 0.5019, 0.1365, 0.3548]], "relaxed_in": "r²SCAN", "starting_structure": "a calculated one from the Materials Project"}, "values": {"mean_charges_e": {"Na": 0.92, "La": 2.34, "S": 4.08, "O": -1.43}, "mean_basin_volumes_Å3": {"Na": 8.8, "La": 17.5, "S": 3.4, "O": 14.7}}, "ground_state": {"method": "r²SCAN", "program": "our DFT code", "energy_above_hull_meV_per_atom": 0, "magnetic_order": "none"}, "notes_on_the_results": {"notes": ["The remaining notes are on the crystal's structure and ground state.", "Learned potentials relaxed some other structures of this formula and put them higher, and DFT didn't calculate them, so one may still be lower."]}, "run_times": {"this_property": ["Our DFT code, r²SCAN single point with Bader charges (24 atoms, 144 k-points): 23 s on 16 vCPUs (AMD EPYC)."]}}